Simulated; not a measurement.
{"formula": "Eu3B8O16", "space_group": "P-1", "property": "relaxed structure and formation energy", "method": {"name": "r²SCAN", "program": "dft", "known_error": "On oxides and halides in our tests, it missed measured formation enthalpies by 0.07 eV per atom and volumes by 1% on average. Its competing phases and elements may have used any of our builds. Put on one zero, their energies agreed within 0.13 meV per atom in nine of ten, but about one magnetic run in fifty ended in another state."}, "notes": ["A learned potential took the relaxation's first steps, and DFT finished it. No distortion of lower symmetry was looked for, except any that an order of spins or orbitals brings, so the crystal may be unstable against one.", "The hull is built from a list of measured and predicted phases of these elements, in the same method. Most of those were relaxed by a learned potential and then loosely by DFT, which in a few left the potential's cell as it was.", "The states at the Fermi level are averaged over about 0.1 eV.", "A label such as Eu1 counts that element's sites, in the structure's order.", "Our list of phases has no other structure of this formula, so none was compared.", "r²SCAN can make the volume of a compound of divalent Eu 5% too small. It also binds trivalent Eu too weakly, by about 0.6 eV for each Eu atom beyond its usual error, in our test against measurement.", "r²SCAN can choose the wrong magnetic order in a metal."], "caution": "Some of these results are doubtful; see the notes after them.", "structure": {"cell": {"a": 4.72, "b": 7.078, "c": 7.92, "alpha": 76.46, "beta": 77.94, "gamma": 87.11}, "sites": [["Eu", "1a", 0, 0, 0], ["Eu", "2i", 0.0995, 0.5982, 0.7219], ["B", "2i", 0.2831, 0.7405, 0.3174], ["B", "2i", 0.2797, 0.1843, 0.5534], ["B", "2i", 0.4611, 0.3192, 0.9618], ["B", "2i", 0.4705, 0.0807, 0.2577], ["O", "2i", 0.0257, 0.307, 0.6098], ["O", "2i", 0.17, 0.322, 0.988], ["O", "2i", 0.264, 0.1707, 0.3748], ["O", "2i", 0.2685, -0.0025, 0.6816], ["O", "2i", 0.3377, 0.9321, 0.1962], ["O", "2i", 0.3773, 0.5912, 0.2035], ["O", "2i", 0.3951, 0.7668, 0.9053], ["O", "2i", 0.448, 0.7134, 0.4555]], "relaxed_in": "r²SCAN", "before_relaxation": {"source": "a guess, made by putting other elements into another crystal's structure, and relaxing or resizing it with learned potentials", "space_group": "P-1", "cell": {"a": 4.72, "b": 7.12, "c": 7.91, "alpha": 76.52, "beta": 77.82, "gamma": 87.5}, "sites": [["Eu", "1a", 0, 0, 0], ["Eu", "2i", 0.0951, 0.5984, 0.7281], ["B", "2i", 0.2717, 0.739, 0.3197], ["B", "2i", 0.2877, 0.1889, 0.552], ["B", "2i", 0.4678, 0.3177, 0.9617], ["B", "2i", 0.4685, 0.0783, 0.2585], ["O", "2i", 0.0374, 0.3103, 0.6111], ["O", "2i", 0.1757, 0.322, 0.9893], ["O", "2i", 0.2673, 0.1744, 0.3739], ["O", "2i", 0.2739, 0.0028, 0.6802], ["O", "2i", 0.3272, 0.9313, 0.2001], ["O", "2i", 0.3697, 0.5917, 0.2033], ["O", "2i", 0.3899, 0.7726, 0.9064], ["O", "2i", 0.4354, 0.7116, 0.4587]]}}, "values": {"formation_energy_eV_per_atom": -2.88, "energy_above_hull_meV_per_atom": 0, "cohesive_energy_eV_per_atom": 6.64, "band_gap_eV": 0.0, "states_at_fermi_level_per_eV_per_atom": 0.53, "unenhanced_sommerfeld_coefficient_mJ_per_K2_per_mol_of_atoms": 1.25, "density_g_per_cm3": 5.27, "volume_Å3_per_atom": 9.32, "magnetic_order": "ferromagnetic", "kind_of_order_is_decided_in_this_method": false, "net_moment_μB_per_formula_unit": 19.0, "dimensions_of_bonding": 3, "is_polar": false, "nearest_neighbours_Å": {"B–O": 1.35, "Eu–O": 2.39}, "neighbours": {"Eu1": "8 O at 2.41 to 2.58 Å [2 more O at 3.19 Å]", "Eu2": "10 O at 2.39 to 2.90 Å [2 more O at 3.33 to 3.35 Å]", "B1, B2 and B4": "4 O at 1.43 to 1.54 Å", "B3": "3 O (1 at 1.35, 1 at 1.38 and 1 at 1.39 Å)", "O1, O6 and O7": "2 B at 1.38 to 1.54 Å (110 to 132° apart) and 2 Eu at 2.49 to 2.85 Å", "O2": "1 B at 1.35 Å and 3 Eu (1 at 2.43, 1 at 2.56 and 1 at 2.58 Å)", "O3, O5 and O8": "2 B at 1.43 to 1.49 Å (117 to 127° apart) and 1 Eu at 2.39 to 2.43 Å", "O4": "2 B at 1.45 and 1.46 Å (120° apart) and 2 Eu at 2.58 and 2.90 Å"}, "shortest_distances_of_other_pairs_Å": {"Eu–B": 3.0, "Eu–Eu": 3.94}, "lowest_mixture_of_other_formulas": [{"formula": "EuB4O7", "space_group": "Pmn2_1", "share_of_atoms": 0.444, "formation_energy_eV_per_atom": -2.792, "structure_is_from": "the Materials Project"}, {"formula": "EuB5O9", "space_group": "P2_1/c", "share_of_atoms": 0.278, "formation_energy_eV_per_atom": -2.725, "structure_is_by_analogy": true}, {"formula": "EuBO3", "space_group": "Cmcm", "share_of_atoms": 0.278, "formation_energy_eV_per_atom": -3.023, "structure_is_by_analogy": true}], "energy_above_that_mixture_meV_per_atom": -42}, "notes_on_the_results": {"notes": ["Through its 8 O, Eu1 shares faces with 2 Eu, edges with 2 B, and corners with 2 Eu and 10 B. Through its 10 O, Eu2 shares a face with 1 Eu, edges with 2 Eu and 5 B, and corners with 3 Eu and 8 B. Through their 4 O, B1 and B4 each share edges with 2 Eu, and corners with 2 Eu and 4 B (B–O–B 110 to 132°). Through its 4 O, B2 shares an edge with 1 Eu, and corners with 4 Eu and 4 B (B–O–B 120 to 132°). Through its 3 O, B3 shares an edge with 1 Eu, and corners with 5 Eu and 2 B (B–O–B 110 to 124°).", "The formation energy is relative to distorted bcc Eu (antiferromagnetic in r²SCAN), α-rhombohedral B and O₂ molecules.", "The relaxed crystal is itself among the listed phases, one built by analogy with a form of Ba₃Si₂B₆O₁₆.", "Its Eu has a moment of about 6 μB, which marks it as trivalent, or nearly so. The real trivalent ion has no moment in its ground state, since its orbital moment, which is left out here, cancels its spin. r²SCAN also puts its one empty majority-spin 4f level at or just above the Fermi level, which closes any real gap or makes it far too narrow.", "The magnetic order is undecided, since the lowest states are too close to rank with confidence.", "Any gap is under 0.05 eV. Its Fermi level lies less than 0.1 eV above a gap of about 0.5 eV, with 1 electron between them for every 27 atoms, and less than 0.1 eV below a gap of about 4.2 eV, with 2 holes between them for every 27 atoms. r²SCAN puts europium's filled 4f states too high, which often closes a gap, and then makes its magnetic order unreliable. In that functional the crystal's electrons nearly fill whole bands, so the real one may well be a semiconductor."]}, "run_times": {"relaxation_and_ground_state": ["The learned potential PET-OMat, first guess at the structure, which DFT may not use (27 atoms): 13 s on 4 vCPUs (Intel Xeon).", "r²SCAN single point, 28 runs (spin-polarised): from 14 s (27 atoms, 84 k-points, light settings) to 3.9 min (54 atoms, 198 k-points) on 16 vCPUs (Intel Xeon), summing to 21 min.", "r²SCAN relaxation (27 atoms, 160 k-points, spin-polarised, 6 steps): 94 s on 16 vCPUs (Intel Xeon).", "r²SCAN single point with band energies, 3 runs (27 atoms, 396 k-points, spin-polarised): from 78 s to 2.9 min (both of those: bands at 241 k-points) on 16 vCPUs, summing to 6.1 min.", "Together these used 7.6 vCPU-hours."]}}